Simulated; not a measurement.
{"formula": "Ag6InBi", "space_group": "Pmm2", "property": "orbital make-up of the electronic states", "method": {"name": "r²SCAN, with Löwdin's projections of the states", "program": "our DFT code", "known_error": "In our tests on 61 crystals, our DFT code and VASP agreed within 0.05 eV on a centre and 1 point on a share nine times in ten, but another choice of orbitals often changes a share by 10 to 60% of itself, and typically moves a centre by 0.1 eV, or by 0.3 for an early metal's d and 0.7 for a metal's p."}, "notes": ["Our DFT code projects the states on free atoms' orbitals, made orthogonal by Löwdin's method, and our own script averages over energy, so counts and shares are approximate.", "A shell's centre is the mean energy of the middle 80% of its filled states, over all its element's atoms, and its marks are the means around their 10% and 90% points. Its count includes its share of the bonds, so a formally empty shell has one too.", "Energies are from the Fermi level, and states are counted down to −12 eV, or −17 for In 5s, In 5p, Bi 6s and Bi 6p. A shell may have gaps between its marks, so its centre is a mean and needn't be a level. Weight in a distant band can pull a mark far out, and the centre too.", "Densities of states are of both spins, and are converged to about 5%, except beside narrow peaks and in dips. Those at the Fermi level are averaged over about 0.1 eV, so beside a steep edge they take in its tail.", "The rest of the states lies in shells that aren't named, such as most elements' outer s, or in no orbital, as between the atoms. Most metals' empty p shells aren't projected on, so their neighbours' counts and shares take in part of that weight.", "These states are calculated without spin–orbit coupling, which would split Bi 6p and In 5p."], "values": {"filled_shells": {"Ag 4d": {"electrons_per_atom": 9.8, "centre_eV": -4.98, "lower_mark_eV": -6.1, "upper_mark_eV": -3.9}, "In 5s": {"electrons_per_atom": 1.4, "centre_eV": -5.86, "lower_mark_eV": -8.0, "upper_mark_eV": -1.3}, "In 5p": {"electrons_per_atom": 2.7, "centre_eV": -3.08, "lower_mark_eV": -6.2, "upper_mark_eV": -0.5}, "Bi 6s": {"electrons_per_atom": 1.9, "centre_eV": -11.12, "lower_mark_eV": -12.0, "upper_mark_eV": -3.6}, "Bi 6p": {"electrons_per_atom": 3.7, "centre_eV": -3.35, "lower_mark_eV": -6.3, "upper_mark_eV": -0.6}}, "states_at_the_fermi_level_per_eV_per_atom": 0.27, "mean_states_per_eV_per_atom_in_ranges_from_the_fermi_level": {"−1.5 to 0 eV": 0.3, "−0.3 to 0 eV": 0.27, "0 to 0.3 eV": 0.27, "0 to 1.5 eV": 0.26}, "shares_at_the_fermi_level_percent": {"In 5p": 26, "Bi 6p": 26, "Ag 4d": 13, "In 5s": 4, "Bi 6s": 1, "the rest": 30}, "states_at_the_fermi_level_per_eV_per_atom_of_its_element": {"Ag 4d": 0.048, "In 5s": 0.083, "In 5p": 0.57, "Bi 6s": 0.026, "Bi 6p": 0.56}}, "structure": {"cell": {"a": 4.821, "b": 6.184, "c": 5.223}, "sites": [["Ag", "1a", 0, 0, 0], ["Ag", "1d", 0.5, 0.5, 0.3688], ["Ag", "2g", 0, 0.2639, 0.541], ["Ag", "2h", 0.5, 0.2626, 0.8649], ["In", "1b", 0, 0.5, 0.0366], ["Bi", "1c", 0.5, 0, 0.3691]], "relaxed_in": "r²SCAN", "starting_structure": "a calculated one, made by putting other elements into a structure from the Materials Project or the Crystallography Open Database and relaxing it with the learned potential PET-OMat"}, "ground_state": {"method": "r²SCAN", "program": "our DFT code", "energy_above_hull_meV_per_atom": 47, "magnetic_order": "none"}, "notes_on_the_results": {"notes": ["Within 1.5 eV of the Fermi level the density of states, per eV and atom and averaged over about 0.1 eV, is highest (0.37) at −0.80 eV. Within 1.5 eV of the Fermi level it is lowest (0.23) at +0.45 eV."]}, "run_times": {"this_property": ["Our DFT code, r²SCAN single point with density of states (8 atoms, 336 k-points, 2,002-point k-mesh for the density of states): 63 s on 16 vCPUs (Intel Xeon)."]}}